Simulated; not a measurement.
{"formula": "Gd4IrIn", "space_group": "F-43m", "property": "magnetic ground state among collinear orders", "method": {"name": "r²SCAN", "program": "dft", "known_error": "On compounds whose moments are Gd's in our tests, it told rightly whether a magnet has a net moment or is an antiferromagnet in 74 of 88, and gave a net moment to 14 of the 68 antiferromagnets. Its competing phases and elements may have used any of our builds. Put on one zero, their energies agreed within 0.13 meV per atom in nine of ten, but about one magnetic run in fifty ended in another state."}, "notes": ["The moments are spins alone, and a site's is that within a sphere whose radius is about 0.4 of its atom's shortest bond.", "A label such as Gd1 counts that element's sites, in the structure's order.", "The values with spin–orbit coupling rest on a further run, with no atom moved and the spins started along c. All the others leave it out.", "The polarisation is averaged over about 0.1 eV.", "r²SCAN can choose the wrong magnetic order in a metal."], "caution": "Some of these results are doubtful; see the notes after them.", "structure": {"cell": {"a": 13.773}, "sites": [["Gd", "16e", 0.0984, 0.0984, 0.0984], ["Gd", "24f", 0.3099, 0, 0], ["Gd", "24g", 0.5581, 0.25, 0.25], ["Ir", "16e", 0.891, 0.891, 0.891], ["In", "16e", 0.332, 0.332, 0.332]], "relaxed_in": "r²SCAN", "starting_structure": "a calculated one from the Materials Project"}, "values": {"magnetic_order": "ferrimagnetic", "kind_of_order_is_decided_in_this_method": false, "net_moment_μB_per_formula_unit": 3.49, "magnetisation_T": 0.25, "site_moments_μB": {"Gd1": [7.08, -7.09], "Gd2": [7.37, -7.43], "Gd3": [7.15, -7.15], "Ir": [0.1, -0.08], "In": [0.03, -0.1]}, "spin_polarisation_at_fermi_level_percent": 1, "with_spin_orbit": {"sizes_of_spin_moments_μB": {"Gd": {"from": 7.06, "to": 7.4}}, "net_spin_moment_μB_per_formula_unit": 3.48}, "without_it_on_the_same_k_points": {"sizes_of_spin_moments_μB": {"Gd": {"from": 7.08, "to": 7.43}}, "net_spin_moment_μB_per_formula_unit": 3.48}, "list_of_orders": [{"order": "the ground state's order (spins opposed in 3/4 of the Gd1–Gd2 pairs at 3.50 Å and half of the Gd2–Gd3 pairs at 3.63 Å)", "energy_meV_per_magnetic_atom": -24}, {"order": "spins opposed in half of the Gd1–Gd2 pairs at 3.50 Å and half of the Gd2–Gd3 pairs at 3.63 Å", "energy_meV_per_magnetic_atom": -22}, {"order": "spins opposed in 1/4 of the Gd1–Gd2 pairs at 3.50 Å and half of the Gd2–Gd3 pairs at 3.63 Å", "energy_meV_per_magnetic_atom": -20}, {"order": "parallel spins", "energy_meV_per_magnetic_atom": 0}, {"order": "spins opposed in all of the Gd1–Gd2 pairs at 3.50 Å and 2/3 of the Gd2–Gd3 pairs at 3.63 Å", "energy_meV_per_magnetic_atom": 6.2}]}, "ground_state": {"method": "r²SCAN", "program": "dft", "energy_above_hull_meV_per_atom": 0}, "notes_on_the_results": {"notes": ["By their coarse meshes of k-points, the list's energies can be several meV off.", "The magnetic order is undecided, since the lowest states are too close to rank with confidence. One of them has a net moment of 7.5 μB per formula unit, and the values are for another. Spins are opposed in 3/4 of the Gd1–Gd2 pairs at 3.49 Å and in half of the Gd2–Gd3 pairs at 3.63 Å.", "This is the lowest state found from 71 collinear starts. The list's distances and energies, per Gd, are from rougher runs with fewer k-points, on the structure relaxed from parallel spins. With the two compared states relaxed and with the full k-points, this state lies 25 meV per Gd below parallel spins. The list leaves out further states, from −14.6 up.", "In its magnetic order, a distortion shifts atoms by up to 0.03 Å, which is averaged out in the structure that is given."]}}